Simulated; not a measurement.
{"property": "migration barrier of a dopant or an impurity", "host": "GeO2", "host_structure": "rutile", "guest": "Fe", "defect": "interstitial Fe", "charge": 3, "unpaired_electrons": 1, "choice_of_charge": "A rough first look in r²SCAN tried the charges +3, +2, +1 and 0, and set aside 0, for which it had no lowest form that held its carriers. This one was taken as the lowest of the rest over part of the gap. It needn't be the stable one at a given Fermi level.", "definition": "The highest point of the lowest path that was found on which the guest can travel without end in at least one direction, counted from the defect's lowest form (a form is a relaxed local minimum), at a fixed charge and spin. As for diffusion in equilibrium, the path needn't pass through that form, though a guest that starts there has to get out of it first. The guest may take a host atom's site while that atom stays beside it (within 3.3 Å for the lowest form, unless the path has a lower one, and about 4.7 Å on the way, or 0.3 Å more in the larger cell). It leaves out the energy to form the defect, and any trapping at others.", "method": "Plane-wave PAW DFT in our DFT code, on the host's r²SCAN lattice, with the supercell fixed and all atoms free. Forms were relaxed from many starts and joined by climbing-image elastic bands, in r²SCAN at 420 eV, in 96 sites with one mean-value k-point. The search then went on from its low forms and hops in 288 sites with one mean-value k-point. In all it took 194 relaxations and 180 bands in r²SCAN. r²SCAN's barrier is from single points on the deciding structures, at 520 eV with 2×2×2 k-points. HSE06's adds to each of those the change from r²SCAN to HSE06 in the 96-site cell, where both relaxed the forms and the bands. HSE06 had no search of its own. The number of unpaired electrons was held, and a path on which it changes could be lower. A charged cell has a uniform background, and no correction, which would nearly cancel in a barrier. There is no zero-point, thermal, spin–orbit or added dispersion term.", "known_errors": "Against measured barriers of interstitials, r²SCAN missed 13 in covalent semiconductors, mostly silicon, by 0.11 eV on average (at worst 0.75 too low); 5 of H, Li and He in TiO₂, SnO₂ and In₂O₃ by 0.42 eV on average (at worst 1.15 too low); and 10 loosely measured ones, most in nitrides, by 0.43 eV on average (at worst 1.15 too low). HSE06 did about as well. None was of a halogen or in HfO₂, ZrO₂ or Al₂O₃, and a measured barrier can include trapping or be along a harder direction. The search can miss a lower form or path. A second one, with other random starts and twice the effort, moved 3 of 97 barriers by over 0.1 eV. VASP, on the same structures, came within 0.02 eV of 18 r²SCAN barriers of closed-shell defects in hosts with a gap, on average, and 0.11 at worst.", "doubts": ["Some of these results are doubtful; see the notes after them."], "migration_barrier_eV": {"r2SCAN": 1.58, "HSE06": 1.65}, "r2SCAN_barrier_is_for_travel": "along [0 0 1]", "directions": {"about": "These are r²SCAN's as relaxed, and those by extent count from form A. Directions and planes are in the conventional cell, and stand for their equivalents, which together may span more dimensions than one path does. All but the lowest had a lighter search, and so are upper bounds.", "r2SCAN_barriers_by_extent_of_travel_eV": {"along [0 0 1]": 1.58}}, "path": {"about": "Structures and energies here are r²SCAN's as relaxed, before the final single points, and energies count from form A. A letter stands for all of a form's copies by symmetry, and a hop may be taken either way. Up to five of the lowest forms are listed, with those on the path. Other atoms than those named may lie well off their sites.", "forms": {"A": {"r2SCAN_energy_eV": 0.0, "is": "Fe between the sites. Nearest to the guest are 6 O at 1.81 to 1.96 Å."}, "B": {"r2SCAN_energy_eV": 0.73, "is": "Fe between the sites. Nearest to the guest are 6 O at 1.80 to 2.07 Å."}, "C": {"r2SCAN_energy_eV": 1.02, "is": "Fe on a site of Ge, with a displaced Ge atom 3.3 Å from it. Nearest to the guest are 6 O at 1.89 to 1.94 Å."}, "D": {"r2SCAN_energy_eV": 1.14, "is": "Fe on a site of Ge, with a displaced Ge atom 2.8 Å from it. Nearest to the guest are 6 O at 1.83 to 2.10 Å."}, "E": {"r2SCAN_energy_eV": 1.2, "is": "Fe on a site of Ge, with a displaced Ge atom 2.5 Å from it. Nearest to the guest are 6 O at 1.78 to 2.15 Å."}}, "hops": [{"hop": 1, "between": ["A", "A"], "largest_moves": "Fe by 1.4 Å", "r2SCAN_energies_along_it_eV": [0.0, 0.18, 0.98, 1.58, 0.96, 0.22, 0.0], "is_the_highest": true, "its_moments_or_occupations_change_on_the_way": true}], "a_sequence_of_hops_that_repeats": [1], "at_the_highest_saddle": "Nearest to the guest are 4 O at 1.82 to 1.83 Å."}, "other_spins_with_energies_over_this_lowest_form": [{"unpaired_electrons": 3, "lowest_form_eV": {"r2SCAN_in_the_smaller_cell": 0.2}, "top_of_its_path_eV": {"r2SCAN_in_the_smaller_cell": 1.03}}, {"unpaired_electrons": 5, "lowest_form_eV": {"r2SCAN": 0.15, "HSE06": -0.19}, "top_of_its_path_eV": {"r2SCAN": 0.42, "HSE06": 0.13}}], "r2SCAN_as_relaxed_by_sites_in_the_supercell_eV": {"96": 1.56, "288": 1.58, "96, for the larger cell's form and saddle": 1.56}, "structures": {"about": "The cells are the host's r²SCAN ones. The atoms are those within 4.5 Å of the guest, in Å from it, as r²SCAN relaxed them. The saddle needn't lie beside the lowest form.", "space_group": "P4_2/mnm (136)", "conventional_cell_ang": [[4.41, 0.0, 0.0], [0.0, 4.41, 0.0], [0.0, 0.0, 2.87]], "supercell_ang": [[8.821, 8.821, 8.609], [8.821, -8.821, -8.609], [-8.821, 8.821, -8.609]], "lowest_form": ["Fe 0.00 0.00 0.00", "O 0.94 1.55 0.01", "O -0.94 -1.55 -0.01", "O -1.25 0.76 -1.28", "O 1.25 -0.76 1.28", "O 1.25 -0.77 -1.29", "O -1.26 0.77 1.29", "Ge 2.53 -0.04 0.00", "Ge -2.53 0.04 0.00", "Ge -0.03 -2.42 -1.46", "Ge 0.03 2.42 1.46", "Ge -0.03 -2.42 1.46", "Ge 0.03 2.42 -1.46", "O -0.88 3.12 0.00", "O 0.88 -3.12 0.00", "O 0.84 1.39 -2.81", "O -0.84 -1.39 2.81", "O -0.85 -1.39 -2.82", "O 0.85 1.39 2.82", "O 3.09 0.86 -1.44", "O -3.09 -0.86 -1.44", "O -3.09 -0.86 1.45", "O 3.09 0.86 1.45", "Ge 2.19 0.03 -2.87", "Ge -2.19 -0.03 2.87", "Ge -2.19 -0.04 -2.87", "Ge 2.19 0.04 2.87", "O 3.60 -1.43 0.00", "O -3.60 1.43 0.00", "O -1.38 -3.64 1.43", "O 1.38 3.64 -1.43", "O -1.37 -3.64 -1.43", "O 1.37 3.64 1.43", "O -0.89 3.07 -2.87", "O 0.89 -3.07 2.87", "O 0.89 -3.07 -2.87", "O -0.89 3.07 2.87"], "highest_saddle": ["Fe 0.00 0.00 0.00", "O 1.46 -0.89 -0.64", "O 0.89 1.46 0.64", "O -1.46 0.90 -0.64", "O -0.90 -1.46 0.64", "O 1.33 -0.80 2.04", "O 0.80 1.34 -2.04", "O -0.81 -1.34 -2.04", "O -1.35 0.81 2.04", "Ge 2.53 -0.05 0.75", "Ge 0.04 2.53 -0.75", "Ge -0.05 -2.54 -0.75", "Ge -2.54 0.05 0.75", "Ge 2.28 0.02 -2.16", "Ge -0.02 2.28 2.16", "Ge -2.29 -0.02 -2.16", "Ge 0.01 -2.29 2.16", "O 3.12 0.87 -0.71", "O -0.87 3.12 0.71", "O 0.87 -3.12 0.71", "O -3.12 -0.87 -0.71", "O 1.34 -0.84 -3.53", "O 0.83 1.35 3.54", "O -1.35 0.83 -3.53", "O -0.84 -1.35 3.54", "O 3.09 0.88 2.17", "O 0.88 -3.10 -2.17", "O -0.88 3.10 -2.17", "O -3.10 -0.88 2.17", "O 1.41 3.65 -0.72", "O 3.65 -1.42 0.72", "O -3.66 1.42 0.72", "O -1.42 -3.65 -0.72", "Ge 2.18 0.00 3.58", "Ge 0.00 2.19 -3.58", "Ge 0.00 -2.19 -3.57", "Ge -2.19 0.00 3.58", "O 3.56 -1.36 -2.13", "O 1.36 3.57 2.13", "O -3.57 1.36 -2.13", "O -1.37 -3.57 2.13"]}, "notes_on_the_results": {"doubts": ["By the program's test, r²SCAN's top is a crossing of two electronic states, and not a smooth saddle.", "If the spin changes on the way, to 3 unpaired electrons, the barrier in r²SCAN in the smaller cell could be as low as 1.03 eV. The crossing between the spins wasn't calculated.", "If the spin changes on the way, to 5 unpaired electrons, the barrier in r²SCAN could be as low as 0.42 eV. The crossing between the spins wasn't calculated.", "In HSE06 the form with 5 unpaired electrons is 0.19 eV lower, and its own barrier is 0.32 eV."]}, "warnings_in_any_run_including_those_set_aside": {"cutoff_below_recommended": "The cutoff of 420 eV is below the recommended 500 eV.", "changed_orbitals": "An atom's p, d or f electrons moved to other orbitals or atoms between two SCF runs.", "changed_spin": "The magnetic moment of an atom or the cell changed by 0.4 Bohr magnetons between two SCF runs.", "neb_electronic_states": "The barrier may be based on energies from two different electronic states.", "band_order_not_read": "Two electronic states cross at the path's highest point.", "neb_end_point": "The last end point is at least 0.028 eV higher than another geometry on the same side of the energy maximum, so the barrier from this end point is underestimated.", "barrier_in_doubt": "The path is highest at an end point, so it has no barrier, to the accuracy of force_tolerance."}, "run_times": ["a first look at one charge, with several r²SCAN relaxations side by side, in our DFT code (97 atoms): 758 s on 16 vCPUs (AMD EPYC).", "a stretch of the search, which is many r²SCAN relaxations and elastic bands, in our DFT code, 11 runs (97 atoms): 666 to 7,396 s each on 16 vCPUs (AMD EPYC, Intel Xeon).", "r²SCAN single point, in our DFT code, 10 runs (97 atoms): 18 to 48 s each on 16 vCPUs (AMD EPYC).", "a stretch of the search, which is many r²SCAN relaxations and elastic bands, in our DFT code, 4 runs (289 atoms): 4,107 to 12,871 s each on 32 vCPUs (AMD EPYC).", "r²SCAN single point, at the higher cutoff and on the finer mesh, in our DFT code, 6 runs (289 atoms): 696 to 1,448 s each on 16 vCPUs (AMD EPYC).", "relaxations in r²SCAN and then in HSE06, in our DFT code, 4 runs (97 atoms): 190 to 462 s each on 16 vCPUs (AMD EPYC).", "elastic bands in r²SCAN and then in HSE06, with their ends' relaxations, in our DFT code, 2 runs (97 atoms): 690 to 2,306 s each on 16 vCPUs (AMD EPYC).", "HSE06 single point, in our DFT code, 2 runs (97 atoms): 125 to 192 s each on 16 vCPUs (AMD EPYC)."]}